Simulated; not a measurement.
{"formula": "Rb2Cd(SeO3)2", "space_group": "R-3m", "property": "point defect", "of": {"defect": "Cd on Rb's site"}, "method": {"name": "r²SCAN supercell at one k-point, searched from several starting structures in PBEsol, corrected for its size, and set against HSE06's band edges", "program": "VASP 6.6.1, with our DFT code for the band edges and the permittivity, and pydefect 0.10.1 for the correction"}, "notes": ["Charges from +1 to −1 were calculated, in a supercell of 66 atoms whose images lie 11.0 Å apart. There, at one mean-value k-point, away from Γ, VASP relaxed twelve defect structures with PBEsol, and then, with r²SCAN, the best at each charge that the defect held. A relaxation stops, often at its first step in the second functional, once it is predicted to gain under 4 meV more in the first or 8 meV in the second, and that gain is counted. One that runs out of steps may have up to 50 meV left. The size correction (after Kumagai and Oba) uses a static permittivity of 5.0 to 9.0 by axis.", "The remaining notes are on the crystal's structure and ground state.", "The gap in r²SCAN is typically 20 to 30% too narrow, by our tests."], "caution": "Some of these results are doubtful; see the notes after them.", "structure": {"cell": {"a": 5.756, "c": 19.718}, "sites": [["Rb", "6c", 0, 0, 0.1968], ["Cd", "3a", 0, 0, 0], ["Se", "6c", 0, 0, 0.3732], ["O", "18h", 0.1546, 0.8454, 0.5903]], "relaxed_in": "r²SCAN", "starting_structure": "a measured one from the Crystallography Open Database"}, "values": {"host_band_gap_eV": 5.45, "stable_charges": [1, 0, -1], "transition_levels": [{"charges": "+1/0", "above_valence_band_eV": 2.91, "below_conduction_band_eV": 2.54}, {"charges": "0/-1", "above_valence_band_eV": 3.38, "below_conduction_band_eV": 2.06}], "formation_energy_with_fermi_level_at_valence_band_top_eV": {"+1": -0.63, "0": 2.28, "-1": 5.66}, "formation_energy_with_fermi_level_in_mid_gap_eV": 2.1, "growth_for_these_energies": {"favours_the_defect": "most", "chemical_potentials_from_elements_at_0_K_eV": {"Cd": -1.16, "Rb": -2.74}, "in_equilibrium_with": ["solid CdSeO₃ from the Materials Project", "solid CdO from the Materials Project", "solid CdSe from the Materials Project"]}, "opposite_growth": {"chemical_potentials_from_elements_at_0_K_eV": {"Cd": -2.28, "Rb": -3.01}, "in_equilibrium_with": ["elemental Se", "solid Rb₂SeO₄ from the Materials Project"], "adds_to_formation_energy_eV": 0.86}, "unpaired_electrons": {"+1": 0, "0": 1, "-1": 0}, "capture_of_a_carrier": {"charge_before": 0, "captures": "hole", "zero_phonon_line_eV": 2.91, "relaxation_energy_eV": 1.22, "mean_phonon_energy_meV": 34, "huang_rhys_factor": 36.4, "classical_barrier_to_nonradiative_capture_eV": 0.58, "emission_peak_if_radiative_eV": 1.68, "emission_width_at_300_K_eV": 0.63}}, "ground_state": {"method": "r²SCAN", "program": "our DFT code", "energy_above_hull_meV_per_atom": 0, "magnetic_order": "none"}, "notes_on_the_results": {"notes": ["Aligned by the mean electrostatic potential, HSE06's valence-band top lies 0.63 eV below r²SCAN's, and its conduction-band bottom 0.37 eV above r²SCAN's, whose gap is 4.44 eV with the supercell's settings. Unless it is said below, a deep level stays put while those edges move, so its depth changes by that edge's shift.", "At a charge of +1, it has 5 O at 2.23 to 3.07 Å, 2 Rb at 3.21 to 3.69 Å and 1 Se at 3.51 Å, where Rb had 9 O at 2.97 to 3.12 Å, 1 Se at 3.48 Å and 3 Rb at 3.53 Å (of which 1 Rb is now 4.19 Å away and 4 O are now 3.63 to 4.26 Å away), and lies 1.0 Å off the site. At a charge of 0, with one unpaired electron and 60% of the atoms' spin on one Cd, it has 4 O at 2.50 to 2.73 Å, 2 Rb at 3.31 to 3.47 Å and 1 Se at 3.35 Å, where Rb had 9 O at 2.97 to 3.12 Å, 1 Se at 3.48 Å and 3 Rb at 3.53 Å (of which 1 Rb is now 3.78 Å away and 5 O are now 3.25 to 3.74 Å away), and lies 0.7 Å off the site. At a charge of −1, it has 9 O at 3.16 to 3.22 Å, 3 Se at 3.36 to 3.85 Å and 3 Rb at 3.38 Å, where Rb had 9 O at 2.97 to 3.12 Å, 3 Se at 3.48 to 3.83 Å and 3 Rb at 3.53 Å.", "At a charge of 0 the defect can capture a hole from the valence-band top, which frees 2.91 eV. The atoms then move, by 7.3 amu^½ Å in mass-weighted distance, and give 1.22 eV to phonons, so the emission peaks at 1.68 eV. Of that relaxation, 0.38 eV is the correction for the cell's size, mostly for the ions' polarisation beyond it. The motion and its forces are only those within the cell. By the forces that set off that motion, the phonons' mean energy is 34 meV, and so the Huang–Rhys factor is 36. That makes the band 0.48 eV wide at half its height in the cold, and 0.63 eV at 300 K. The two states' parabolas cross 0.58 eV up, which is the classical barrier to capture without light. Any error in HSE06's gap passes into these energies. Stiff modes rule the phonons' mean energy, so the Huang–Rhys factor is a lower bound. The hole is taken from its band's edge, though by this method it first traps itself in this crystal, by 0.88 eV, which would lower the zero-phonon line by as much. In our tests in GaN, this method's emission peaks were 0.15 to 0.9 eV too low.", "O₂ is taken as no richer than at 1000 K and 1 bar, and all else is at 0 K. With the Fermi level less than 0.63 eV above the valence-band top its energy is below zero, so it would form until it had pushed the Fermi level back.", "Only the nearest neighbours are listed, so longer bonds may be left out. HSE06 often makes so wide a gap too narrow, by a few tenths of an eV or, in the widest, by over 2 eV, so levels may lie further from one edge or both than is given, and one just inside the true gap may be missed. The edges' error also passes into the formation energies of charged states, and of those with a shallow or localised carrier."], "on_the_method": {"known_error": "This sort of defect wasn't checked systematically, but donors' levels deeper than 0.1 eV were 0.4 eV from measured ones on average, and anion vacancies' 0.6 eV; formation energies were 0.5 eV off for Schottky and Frenkel pairs, nearly all in halides, and a like calculation of neutral oxygen vacancies was 0.8 eV off."}}, "run_times": {"this_property": ["Our DFT code, r²SCAN single point (11 atoms, 4×4×4 k-mesh): 9 s on 4 vCPUs (Intel Xeon).", "Our DFT code, HSE06 single point with band energies (11 atoms, 36 k-points, bands at 3 k-points): 24 s on 16 vCPUs (Intel Xeon).", "Our DFT code, r²SCAN single point with band energies (11 atoms, 108 k-points, bands at 4 k-points): 11 s on 4 vCPUs (Intel Xeon).", "Our DFT code, r²SCAN DFPT Γ-point phonons, permittivity and Born charges with their ground state (11 atoms, 4×4×4 k-mesh, further k-points of its own for the field's response): 36 s on 16 vCPUs (Intel Xeon).", "pydefect, finite-size charge corrections, 13 runs: 2 to 3 s each on 4 vCPUs (AMD EPYC), summing to 33 s.", "Its runs, timed or not, include those on the perfect crystal, and any on an element, but not those behind its hull of competing phases."]}}